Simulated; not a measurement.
{"formula": "La6Rh3Cu", "space_group": "P2_1/m", "property": "electric field gradients and quadrupole couplings", "method": {"name": "r²SCAN", "program": "dft", "known_error": "In our tests on 74 crystals, 83 quadrupole couplings of various elements lay typically 10% from the measured ones, and within 25% four times in five, though small ones can be far off."}, "notes": ["The gradients are for atoms at rest. Vzz is the tensor's principal value of largest size. A coupling is the size of eQVzz/h, for the isotope's tabulated quadrupole moment Q (Stone, IAEA, INDC(NDS)-0833, 2021). A site's number counts its element's sites in the structure's order."], "values": {"sites": {"La1": {"Vzz_1e21_V_per_m2": 7.8, "asymmetry": 0.08, "isotope": "139La", "quadrupole_coupling_size_MHz": 38.9, "highest_NQR_line_MHz": 8.32}, "La2": {"Vzz_1e21_V_per_m2": 8.43, "asymmetry": 0.21, "isotope": "139La", "quadrupole_coupling_size_MHz": 42.0, "highest_NQR_line_MHz": 8.96}, "La3": {"Vzz_1e21_V_per_m2": 5.65, "asymmetry": 0.71, "isotope": "139La", "quadrupole_coupling_size_MHz": 28.1, "highest_NQR_line_MHz": 5.7}, "La4": {"Vzz_1e21_V_per_m2": 4.2, "asymmetry": 0.65, "isotope": "139La", "quadrupole_coupling_size_MHz": 20.9, "highest_NQR_line_MHz": 4.28}, "La5": {"Vzz_1e21_V_per_m2": 5.11, "asymmetry": 0.38, "isotope": "139La", "quadrupole_coupling_size_MHz": 25.5, "highest_NQR_line_MHz": 5.38}, "La6": {"Vzz_1e21_V_per_m2": 3.77, "asymmetry": 0.56, "isotope": "139La", "quadrupole_coupling_size_MHz": 18.8, "highest_NQR_line_MHz": 3.89}, "Rh1": {"Vzz_1e21_V_per_m2": -7.07, "asymmetry": 0.26}, "Rh2": {"Vzz_1e21_V_per_m2": -5.22, "asymmetry": 0.65}, "Rh3": {"Vzz_1e21_V_per_m2": -5.12, "asymmetry": 0.36}, "Cu": {"Vzz_1e21_V_per_m2": -1.98, "asymmetry": 0.5, "Vzz_axis": "at 73° to its shortest bond (to La)", "isotope": "63Cu", "quadrupole_coupling_size_MHz": 10.5, "highest_NQR_line_MHz": 5.47}}}, "structure": {"cell": {"a": 11.984, "b": 4.186, "c": 12.552, "beta": 111.11}, "sites": [["La", "2e", 0.0474, 0.25, 0.39], ["La", "2e", 0.2437, 0.25, 0.7755], ["La", "2e", 0.403, 0.25, 0.5642], ["La", "2e", 0.4383, 0.25, 0.103], ["La", "2e", 0.7443, 0.25, 0.7349], ["La", "2e", 0.9073, 0.25, 0.0608], ["Rh", "2e", 0.0009, 0.25, 0.7802], ["Rh", "2e", 0.4209, 0.25, 0.339], ["Rh", "2e", 0.6681, 0.25, 0.0563], ["Cu", "2e", 0.7998, 0.25, 0.4341]], "relaxed_in": "r²SCAN", "starting_structure": "a calculated one from the Alexandria database"}, "ground_state": {"method": "r²SCAN", "program": "dft", "energy_above_hull_meV_per_atom": 43, "magnetic_order": "none"}, "notes_on_the_results": {"notes": ["By Löwdin's projections, Cu's d orbitals hold 9.73 electrons, and dxy + dx²−y² − (dxz + dyz)/2 − dz² is 0.00, with z along the axis of Vzz. These counts move charge from anions to cations, so they compare only between sites with like neighbours, and to about 0.03 electron. A positive imbalance makes Vzz more positive, but uneven p orbitals, which aren't counted, often outweigh it.", "At La1, La2, La3, La4, La5, La6, Rh1, Rh2 and Rh3, a coarser mesh of k-points may change the gradient by up to a quarter, or by 0.04 × 10²¹ V/m² where it is small."]}, "run_times": {"this_property": ["r²SCAN single point with electric field gradients, 2 runs (20 atoms): 65 s (144 k-points) and 81 s (320 k-points) on 16 vCPUs (Intel Xeon).", "r²SCAN single point (20 atoms, 144 k-points): 58 s on 16 vCPUs (Intel Xeon).", "Together these used 54 vCPU-minutes."]}}